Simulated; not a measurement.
{"formula": "Nb6Ru2Al", "space_group": "C2/m", "property": "Mössbauer parameters", "of": {"nucleus": "99Ru"}, "method": {"name": "r²SCAN", "program": "dft", "known_error": "In our tests its isomer shifts missed 11 measured ones by 0.06 mm/s on average, of a range of 1.9."}, "notes": ["The parameters are for atoms at rest. Velocities are for the γ ray of 89.4 keV. The coupling is eQVzz, for the excited level's tabulated quadrupole moment Q of +231 mb (Stone, IAEA, INDC(NDS)-0833, 2021).", "The isomer shift is against Ru metal, from the density at the nucleus by a straight line that is fitted to the measured shifts of 11 sites. Four of those are complex ions, which we calculated in salts of our own choice. We haven't compared this nucleus's calculated couplings with measured ones."], "values": {"sites": {"Ru": {"isomer_shift_mm_per_s": -0.09, "quadrupole_coupling_mm_per_s": 0.55, "Vzz_1e21_V_per_m2": 7.09, "asymmetry": 0.04, "Vzz_axis": "along b"}}}, "structure": {"cell": {"a": 10.153, "b": 3.214, "c": 9.633, "beta": 109.08}, "sites": [["Nb", "4i", 0.0024, 0, 0.6763], ["Nb", "4i", 0.323, 0, 0.1097], ["Nb", "4i", 0.3301, 0, 0.4408], ["Ru", "4i", 0.3383, 0, 0.7775], ["Al", "2a", 0, 0, 0]], "relaxed_in": "r²SCAN", "starting_structure": "a calculated one from the Alexandria database"}, "ground_state": {"method": "r²SCAN", "program": "dft", "energy_above_hull_meV_per_atom": 42, "magnetic_order": "none"}, "notes_on_the_results": {"notes": ["By Löwdin's projections, Ru's d orbitals hold 7.32 electrons, and dxy + dx²−y² − (dxz + dyz)/2 − dz² is +0.06, with z along the axis of Vzz. These counts move charge from anions to cations, so they compare only between sites with like neighbours, and to about 0.03 electron. A positive imbalance makes Vzz more positive, but uneven p orbitals, which aren't counted, often outweigh it."]}, "run_times": {"this_property": ["r²SCAN single point with electric field gradients, 2 runs (9 atoms): 15 s (1,458 k-points) and 32 s (2,625 k-points) on 16 vCPUs (AMD EPYC).", "r²SCAN single point (9 atoms, 675 k-points): 14 s on 16 vCPUs (AMD EPYC).", "Together these used 16 vCPU-minutes."]}}